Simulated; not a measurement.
{"formula": "Eu3Ga2P4", "space_group": "C2/c", "property": "relaxed structure and formation energy", "method": {"name": "r²SCAN", "program": "dft", "known_error": "On compounds other than oxides and halides in our tests, it missed measured formation enthalpies by 0.06 eV per atom and volumes by 1.6% on average. Its competing phases and elements may have used any of our builds. Put on one zero, their energies agreed within 0.13 meV per atom in nine of ten, but about one magnetic run in fifty ended in another state."}, "notes": ["A learned potential took the relaxation's first steps, and DFT finished it. No distortion of lower symmetry was looked for, except any that an order of spins or orbitals brings, so the crystal may be unstable against one.", "The hull is built from a list of measured and predicted phases of these elements, in the same method. Most of those were relaxed by a learned potential and then loosely by DFT, which in a few left the potential's cell as it was.", "A label such as Eu1 counts that element's sites, in the structure's order.", "r²SCAN can make the volume of a compound of divalent Eu 5% too small.", "r²SCAN can choose the wrong magnetic order in a metal."], "caution": "Some of these results are doubtful; see the notes after them.", "values": {"formation_energy_eV_per_atom": -1.065, "energy_above_hull_meV_per_atom": 5, "cohesive_energy_eV_per_atom": 3.93, "band_gap_eV": 0.0, "states_at_fermi_level_per_eV_per_atom": 0.06, "unenhanced_sommerfeld_coefficient_mJ_per_K2_per_mol_of_atoms": 0.15, "density_g_per_cm3": 5.64, "volume_Å3_per_atom": 23.54, "magnetic_order": "ferromagnetic", "kind_of_order_is_decided_in_this_method": true, "net_moment_μB_per_formula_unit": 21.0, "dimensions_of_bonding": 3, "is_polar": false, "nearest_neighbours_Å": {"Ga–P": 2.37, "Eu–P": 2.9}, "neighbours": {"Eu1": "6 P (2 at 2.90, 2 at 2.99 and 2 at 3.08 Å), 4 Ga (2 at 3.42 and 2 at 3.61 Å) and 4 Eu (2 at 3.66 and 2 at 3.84 Å) [EuP₆ octahedron, angles 78 to 102°]", "Eu2": "6 P at 2.93 to 3.35 Å, 3 Ga (1 at 3.40, 1 at 3.65 and 1 at 3.71 Å) and 1 Eu at 3.66 Å [EuP₆ octahedron, uneven bonds, angles 77 to 104°]", "Ga": "4 P (1 at 2.37, 1 at 2.39 and 2 at 2.44 Å), 1 Ga at 3.08 Å and 2 Eu at 3.40 and 3.42 Å [GaP₄ tetrahedron, angles 102 to 119°]", "P1": "2 Ga at 2.44 Å (78° apart) and 5 Eu at 3.04 to 3.35 Å", "P2": "2 Ga at 2.37 and 2.39 Å (118° apart) and 4 Eu at 2.90 to 2.99 Å"}, "lowest_mixture_of_other_formulas": [{"formula": "Eu3GaP3", "space_group": "Cmce", "share_of_atoms": 0.778, "formation_energy_eV_per_atom": -1.218, "structure_is_from": "the Materials Project"}, {"formula": "GaP", "space_group": "F-43m", "share_of_atoms": 0.222, "formation_energy_eV_per_atom": -0.526, "structure_is_from": "the Materials Project"}], "energy_above_that_mixture_meV_per_atom": -1}, "measured": ["Measured at 90 K: a = 13.024 Å, b = 10.117 Å, c = 6.558 Å and β = 90.24° (Tsujii et al., Inorganic Chemistry, 2012; COD 4328480). The relaxed volume is 1.9% smaller. In the measured cell, the relaxed fractional coordinates put every atom within 0.04 Å of its measured place.", "Measured: volume 24.00 Å³/atom (90 K, diffraction)."], "structure": {"cell": {"a": 12.906, "b": 10.056, "c": 6.53, "beta": 90.76}, "sites": [["Eu", "4e", 0, 0.1005, 0.25], ["Eu", "8f", 0.1212, 0.373, 0.9688], ["Ga", "8f", 0.2033, 0.1215, 0.5887], ["P", "8f", 0.116, 0.3253, 0.4769], ["P", "8f", 0.1558, 0.0855, 0.9339]], "relaxed_in": "r²SCAN", "before_relaxation": {"source": "a measured one from the Crystallography Open Database", "space_group": "C2/c", "cell": {"a": 13.024, "b": 10.117, "c": 6.558, "beta": 90.24}, "sites": [["Eu", "4e", 0, 0.1002, 0.25], ["Eu", "8f", 0.1221, 0.3722, 0.9639], ["Ga", "8f", 0.2033, 0.1213, 0.5843], ["P", "8f", 0.1173, 0.325, 0.4759], ["P", "8f", 0.1565, 0.0847, 0.9296]]}}, "notes_on_the_results": {"notes": ["The states at the Fermi level are averaged over about 0.1 eV. Its bands overlap so little that this average may be what gives it most of them, so they and the Sommerfeld coefficient are only rough.", "Through its 6 P, Eu1 shares faces with 2 Eu, edges with 2 Eu and 4 Ga, and corners with 10 Eu (Eu–P–Eu 121 to 145°) and 4 Ga. Through its 6 P, Eu2 shares a face with 1 Eu, edges with 6 Eu and 3 Ga, and corners with 7 Eu (Eu–P–Eu 121 to 163°) and 6 Ga. Through its 4 P, Ga shares edges with 5 Eu and 1 Ga, and corners with 8 Eu and 2 Ga (Ga–P–Ga 118°).", "The formation energy is relative to distorted bcc Eu (antiferromagnetic in r²SCAN), α-Ga and black P (measured enthalpies usually start from red P or else from white P, which lies higher).", "The crystal lies 5 meV per atom above another structure of this formula, one built by analogy with a form of Eu₃In₂P₄, in space group Pnnm. That structure has a formation energy of −1.071 eV per atom and 23.3 Å³ per atom, and is listed with 18 atoms in its primitive cell. On its own mesh of k-points, that structure's gap is zero in r²SCAN (a full calculation may find another magnetic order, and a gap that differs by about 1 eV).", "The relaxed crystal is itself among the listed phases, one from the Materials Project, and the Materials Project or the COD lists a sample in its space group.", "It has no gap, as the valence and conduction bands overlap, by at least 0.03 eV. r²SCAN puts europium's filled 4f states too high, which often closes a gap, and then makes its magnetic order unreliable. In that functional the crystal's electrons nearly fill whole bands, so the real one may well be a semiconductor."]}, "run_times": {"relaxation_and_ground_state": ["r²SCAN single point (18 atoms, 24 k-points, spin-polarised): 29 s on 4 vCPUs (AMD EPYC).", "r²SCAN single point, 14 runs (spin-polarised): from 19 s (18 atoms, 120 k-points, light settings) to 71 s (36 atoms, 108 k-points) on 16 vCPUs (AMD EPYC), summing to 7.9 min.", "r²SCAN relaxation (18 atoms, 90 k-points, spin-polarised, 4 steps): 34 s on 16 vCPUs (AMD EPYC).", "r²SCAN single point with band energies, 5 runs (18 atoms, 216 k-points, spin-polarised): from 48 s (bands at 23 k-points) to 75 s (bands at 173 k-points) on 16 vCPUs (AMD EPYC), summing to 4.8 min.", "Together these used 3.6 vCPU-hours."]}}